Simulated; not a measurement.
{"formula": "Cu3GaSe4", "space_group": "I-42m", "property": "plasma frequency and Fermi velocity", "method": {"name": "r²SCAN", "program": "The DFT code and BoltzTraP2 26.3.1", "known_error": "In our tests on 28 metals, its plasma frequencies missed the measured ones by 13% in the median and were mostly too high, most of all in the magnets Fe and FeSn, at 1.7 and 2.6 times the measured."}, "notes": ["BoltzTraP2 interpolated the bands from 114 irreducible k-points. The sums over the Fermi surface are at 300 K, without spin–orbit coupling. The plasma frequency is Drude's, unscreened. All electrons are taken to have one mean free path λ, which isn't calculated. Correlations that make electrons heavier are left out."], "structure": {"cell": {"a": 5.488, "c": 11.137}, "sites": [["Cu", "2a", 0, 0, 0], ["Cu", "4d", 0, 0.5, 0.25], ["Ga", "2b", 0, 0, 0.5], ["Se", "8i", 0.2461, 0.2461, 0.1268]], "relaxed_in": "r²SCAN", "starting_structure": "a calculated one from the Open Quantum Materials Database"}, "values": {"plasma_frequency_eV": 3.6, "rms_fermi_velocity_1e5_m_per_s": 3.81, "resistivity_times_mean_free_path_1e-16_ohm_m2": 16.1, "lowest_plasma_frequency_eV": 3.58, "highest_plasma_frequency_eV": 3.61, "resistivity_times_mean_free_path_along_best_axis_1e-16_ohm_m2": 15.9, "resistivity_times_mean_free_path_along_worst_axis_1e-16_ohm_m2": 16.5}, "ground_state": {"method": "r²SCAN", "program": "dft", "energy_above_hull_meV_per_atom": 0, "magnetic_order": "none"}, "notes_on_the_results": {"notes": ["The plasma frequency is 3.61 eV in the ab plane and 3.58 along c, with a root mean square of 3.60. On their own k-mesh, these sums have 0.72 states per eV and atom at the Fermi level.", "The resistivity times λ is 15.9 × 10⁻¹⁶ Ω m² in the ab plane and 16.5 along c, with a harmonic mean of 16.1."]}, "run_times": {"this_property": ["r²SCAN single point with band energies, 2 runs (8 atoms, 245 k-points): 26 s (bands at 50 k-points) and 42 s (bands at 114 k-points) on 4 vCPUs (AMD EPYC).", "r²SCAN single point with band energies (8 atoms, 245 k-points, bands at 320 k-points): 19 s on 16 vCPUs (AMD EPYC).", "BoltzTraP2, band interpolation and Boltzmann transport, 2 runs (8 atoms, 5 bands): 3 s (50 irreducible k-points) and 3 s (114 irreducible k-points) on 4 vCPUs (Intel Xeon).", "Together these used 10 vCPU-minutes."]}}